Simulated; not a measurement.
{"what": "One Ar atom of 35 eV hits bare Cu(111), after adding 9.1 Cl per nm², along the normal, as an ion from a plasma would", "aimed_at": "point 1 of an evenly scattered sequence", "series": "Other records change one of the energy, the projectile, the angle, the aim and the surface.", "method": "Born–Oppenheimer dynamics on r²SCAN forces from plane-wave PAW DFT in VASP, at a cutoff of 400 eV, with the PAW files Cu, Cl_h and Ar_GW, the Γ point, Gaussian smearing of 0.2 eV and no dipole correction. Our script moved the atoms by velocity Verlet, with a varying time step. The slab was relaxed in r²SCAN, to forces of 0.04 eV/Å, and starts at rest, with no thermal or zero-point motion. The Ar arrives as a neutral atom with 35 eV far from the surface, and stands for an ion that has been neutralised on its way in. The atoms at the slab's back are on weak springs, with friction and a mass of at least 16 daltons, so that they take up the shock as a deep solid would. Atoms over 5.6 Å to the side of the first contact have a weaker friction, which takes up what would have spread sideways, unless the projectile has touched them or they're off their sites. Spin-polarised states are tried as atoms come loose, but only for H and for those with two or more unpaired electrons when free, and not always for fast ones, which can be taken out from 1 Å beyond a bond's length. If a trial's state is lower, and the atom or group that gains the moment is loose, that gets the difference back as motion, having been pulled back by too high a state. Otherwise the difference is lost. Whatever comes clear of the slab is taken out of the cell, and its energy is corrected for the rest of its way by calculating it and the slab apart. The run ends 60 fs after the last atom had 1 eV or was on its way out, or at a limit of time or steps. It goes on for up to 510 fs after the hardest collision while a halogen, or a projectile heavier than He, is driven in and most of the energy is potential, since it may then rebound. If a bond has changed, an atom other than H is over 2 Å from its place, or the slab has gained or lost an atom, it's then relaxed with its back held, which is a sudden quench.", "surface": "The slab was cut from the bulk crystal, with 5 atomic layers. The lowest 2 are held at the bulk's places. The modified layer is the lowest of 12,209 structures that a search on learned potentials tried, of which r²SCAN+rVV10 in our DFT code relaxed and ranked the best. It needn't be the form that a plasma leaves. For this impact it was repeated sideways, to 3 times the area. The cell is Cu₁₈₀Cl₁₈, over 198 Å², and 10.1 Å thick. Here only 36 atoms count as its back, and the rest are free. Before the impact, as judged by distance, 18 of the cell's 18 Cl atoms are already bonded to the host.", "known_errors": "This is one trajectory, and no yield or mean. The first collision changes smoothly with the aim and the energy, but what leaves and what damage stays can change wholly with a shift of a few tenths of an Å, as a real surface's vibrations would bring. The surface is undamaged, where one under a plasma is soon disordered. The electrons stay in their ground state, so an ion's neutralisation energy and any heating of the electrons are left out. Along the part of its path that lies no more than 1 Å outside the slab, Lindhard and Scharff's formula puts the projectile's loss to them at 3.1 eV (9% of its energy), which is only a rough guide for so slow an atom. The usual cells' sizes and frictions were tested with the learned potential NEP89 and a ZBL repulsion, on 780 impacts of Ar at 25 to 75 eV on 13 surfaces, against cells of about 800 to 1,500 atoms, which for the amorphous ones were wider but no deeper. The projectile's fate was the same in 97%, and the energy that it kept differed by a mean 0.4% of the impact's. Where either cell lost an atom off its top, both lost as many in about 70%. The counts of broken bonds differed by 28% of their mean. This sort of impact hasn't been checked against measurements.", "doubts": ["Some of these results are doubtful; see the notes after them."], "depths": "Depths count down from the host's top, which is the highest atom of its own elements in the slab at rest, outside any loose molecule, and are negative above that. Bonds are judged by distance.", "first_atoms_near_the_line_of_flight_in_r²SCAN": [{"atom": "Cl", "depth_Å": -1.57, "off_the_line_by_Å": 0.84, "bonded_to": "3 Cu", "its_shortest_bond_Å": 2.21, "Bader_charge_e": -0.49}, {"atom": "Cu", "depth_Å": 0.41, "off_the_line_by_Å": 0.17, "bonded_to": "9 Cu and 1 Cl", "its_shortest_bond_Å": 2.21, "Bader_charge_e": 0.19}, {"atom": "Cu", "depth_Å": 2.32, "off_the_line_by_Å": 1.4, "bonded_to": "12 Cu", "its_shortest_bond_Å": 2.45, "Bader_charge_e": 0.02}, {"atom": "Cu", "depth_Å": 2.46, "off_the_line_by_Å": 1.4, "bonded_to": "12 Cu", "its_shortest_bond_Å": 2.45, "Bader_charge_e": 0.02}], "outcome_in_r²SCAN": "The Ar is reflected, and keeps 4.39 eV (12.6% of its energy). Nothing else leaves within 235 fs. Once relaxed, atoms of the slab that have moved by over 1 Å: 3 Cu and 4 Cl (the deepest began 0.4 Å beneath the host's top). The furthest move is 2.23 Å. Bonds between its remaining atoms that are broken: 12 Cu–Cu and 5 Cu–Cl. New ones: 7 Cu–Cl and 2 Cu–Cu (2.26 to 2.62 Å).", "the_trajectory_in_r²SCAN": {"fs": 235, "steps": 98, "the_projectile's_greatest_depth_Å": -0.87, "its_closest_approaches_Å": {"Cl": 1.56, "Cu": 1.69}, "what_came_clear": [{"what": "Ar", "through": "the top", "clear_after_fs": 177, "kinetic_energy_far_away_eV": 4.39, "degrees_from_the_normal": 15, "turned_by_degrees": 165, "cost_of_the_rest_of_its_way_when_taken_out_eV": 0.02}], "greatest_kinetic_energy_of_one_of_the_slab's_atoms_eV": {"Cu": {"in_the_trajectory": 9.1, "from_a_head-on_collision_of_two_free_atoms": 33.18}, "Cl": {"in_the_trajectory": 12.8, "from_a_head-on_collision_of_two_free_atoms": 34.88}}, "where_the_energy_is_at_the_end_eV": {"the_motion_of_all_that_left": 4.39, "the_motion_of_all_that_stayed": 11.21, "potential_energy": 10.82, "taken_up_by_friction": 8.95, "lost_by_the_total's_error": -0.37}, "some_steps": {"columns": ["fs", "the projectile's depth, Å", "its kinetic energy, eV", "its nearest atom, Å", "the slab's kinetic energy, eV", "the potential energy, eV"], "rows": [[1.0, -5.14, 35.01, "Cl 3.67", 0.0, -0.01], [6.0, -4.49, 34.9, "Cl 3.04", 0.0, 0.07], [11.0, -3.84, 34.01, "Cl 2.43", 0.01, 0.97], [16.2, -3.2, 29.13, "Cl 1.87", 0.33, 5.54], [22.2, -2.57, 17.81, "Cl 1.56", 4.25, 13.01], [29.8, -2.02, 12.68, "Cl 1.98", 13.05, 9.21], [38.1, -1.6, 11.63, "Cu 2.20", 9.76, 13.71], [56.4, -0.92, 7.7, "Cu 1.75", 14.93, 12.51], [94.1, -1.72, 4.13, "Cl 2.45", 13.59, 17.26], [138.0, -3.52, 4.37, "Cl 3.31", 10.96, 17.48], [166.2, -4.78, 4.42, "Cl 3.89", 11.35, 15.03], [207.9, null, null, null, 12.2, 11.4]]}}, "the_hardest_collision": {"about": "The step with the greatest force on the projectile, before anything had left. Its potential energy counts from the slab at rest and the projectile far away, and is a single point in each method on r²SCAN's structures. ", "fs": 22.2, "depth_Å": -2.57, "nearest_atom": "Cl", "distance_Å": 1.56, "r²SCAN_force_eV_per_Å": 31.3, "the_projectile's_kinetic_energy_eV": 17.81, "potential_energy_eV": {"r²SCAN": 13.01, "r²SCAN+rVV10": 12.83, "PBEsol": 12.19, "RPBE": 13.39}, "the_methods'_spread": "1.20 eV, which is 3% of the impact's energy"}, "afterwards": {"about": "The slab was relaxed in r²SCAN to forces of 0.07 eV/Å, which can leave a few tenths of an eV of strain. The lasting energy is that of this slab, and of each atom or group that was taken out, relaxed and at rest, over the untouched slab's and the free projectile's. The other methods' are single points on r²SCAN's structures. One k-point couples the damage to its periodic images, so each method's value includes +0.06 eV, by which a shifted 2×2 mesh changes r²SCAN's on the same structures.", "methods_on_its_sign": "too near zero to tell", "starting_places_with_no_like_atom_within_1_Å": "3 Cu and 4 Cl", "the_furthest_moves_of_over_1_Å": ["Cl from -1.12 3.95 1.57 to -3.26 4.56 1.61", "Cu from -4.22 -0.03 -0.07 to -4.05 0.22 1.93", "Cl from 2.61 -0.38 1.54 to 0.83 -1.28 1.43", "Cl from -3.58 1.79 1.54 to -3.88 1.77 3.46", "Cu from -4.24 2.55 -0.42 to -4.54 2.71 1.46", "Cl from -0.50 0.67 1.57 to -1.50 1.66 0.97", "Cu from -2.04 1.24 -0.23 to -3.46 1.27 -0.38"]}, "starting_structure": {"about": "36 atoms at and beneath the first contact, relaxed in r²SCAN. All places are in Cartesian Å, with x and y from the aim, and z from the host's top. The line of flight crosses x = y = 0 at z = 3.57.", "cell": [[13.081, 7.553, 0.0], [-13.081, 7.553, 0.0], [0.0, 0.0, 24.1]], "atoms": ["Cl -0.50 0.67 1.57", "Cl 2.04 2.85 1.57", "Cl -1.12 3.95 1.57", "Cl 2.61 -0.38 1.54", "Cl -2.97 -1.49 1.54", "Cl -3.58 1.79 1.54", "Cu 0.14 2.49 0.00", "Cu -4.22 -0.03 -0.07", "Cu 4.50 -0.03 -0.08", "Cu -4.21 -2.55 -0.23", "Cu -2.04 1.24 -0.23", "Cu 2.31 1.23 -0.23", "Cu 0.16 -0.07 -0.41", "Cu 2.28 -3.79 -0.41", "Cu -2.00 -3.78 -0.42", "Cu -2.07 3.76 -0.41", "Cu 2.35 3.78 -0.41", "Cu -1.98 -1.30 -0.42", "Cu 2.29 -1.32 -0.42", "Cu -4.24 2.55 -0.42", "Cu 0.15 -2.55 -0.50", "Cu -0.60 1.26 -2.32", "Cu 1.57 2.45 -2.32", "Cu -0.54 3.74 -2.32", "Cu -2.79 0.01 -2.34", "Cu 3.75 1.20 -2.35", "Cu 3.82 -1.29 -2.35", "Cu -2.77 2.49 -2.41", "Cu -2.77 -2.54 -2.41", "Cu 1.60 -0.03 -2.41", "Cu -0.59 -1.27 -2.46", "Cu 1.62 -2.55 -2.46", "Cu -0.60 -3.82 -2.46", "Cu 0.86 1.23 -4.43", "Cu -1.32 0.00 -4.44", "Cu 0.87 -1.29 -4.48"]}, "notes_on_the_results": {"doubts": ["The cell's close-packed rows meet their own images within 22 Å, so chains of collisions along them can meet, and throw off or displace atoms that a wide surface would keep."]}, "run_times": ["r²SCAN relaxation in VASP (198 atoms): 5,677 s on 32 vCPUs (Intel Xeon).", "single points of a free atom or molecule in VASP, in several spin states (r²SCAN) (1 atoms): 32 s on 16 vCPUs (AMD EPYC).", "a leg of a r²SCAN trajectory in VASP, 4 runs (199 atoms): 11,370 to 12,515 s each on 32 vCPUs (AMD EPYC).", "r²SCAN relaxation in VASP, after an impact (198 atoms): 7,798 s on 32 vCPUs (AMD EPYC).", "single points in VASP (r²SCAN, r²SCAN+rVV10, PBEsol, RPBE), 3 runs (198 to 199 atoms): 2,130 to 3,278 s each on 32 vCPUs (AMD EPYC, Intel Xeon).", "single points of a free atom or molecule in VASP, in several spin states (r²SCAN, r²SCAN+rVV10, PBEsol, RPBE) (1 atoms): 54 s on 16 vCPUs (AMD EPYC).", "single point in VASP (r²SCAN), 2 runs (198 atoms): 4,456 to 4,642 s each on 32 vCPUs (Intel Xeon).", "r²SCAN single point in VASP, with Bader's charges by critic2 (198 atoms): 3,346 s on 32 vCPUs (AMD EPYC)."]}